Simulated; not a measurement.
{"formula": "ScV2Al4", "space_group": "I4/mmm", "property": "relaxed structure and formation energy", "method": {"name": "r²SCAN", "program": "dft", "known_error": "On magnetic metals in our tests, it missed measured formation enthalpies by 0.08 eV per atom and volumes by 2% on average. Its competing phases and elements may have used any of our builds. Put on one zero, their energies agreed within 0.13 meV per atom in nine of ten, but about one magnetic run in fifty ended in another state."}, "notes": ["A learned potential took the relaxation's first steps, and DFT finished it. No distortion of lower symmetry was looked for, except any that an order of spins or orbitals brings, so the crystal may be unstable against one.", "In our tests the cohesive energies of 22 transition metals missed by 0.4 eV per atom on average, and a compound carries its elements' errors in proportion.", "The states at the Fermi level are averaged over about 0.1 eV.", "The formation energy is relative to hcp Sc (ferromagnetic in r²SCAN, unlike the real metal; the moments lower that metal by about 40 meV per Sc atom), bcc V and fcc Al.", "Our list of phases has no other structure of this formula, so none was compared."], "caution": "Some of these results are doubtful; see the notes after them.", "values": {"formation_energy_eV_per_atom": -0.444, "energy_above_hull_meV_per_atom": 0, "cohesive_energy_eV_per_atom": 4.41, "band_gap_eV": 0.0, "states_at_fermi_level_per_eV_per_atom": 0.36, "unenhanced_sommerfeld_coefficient_mJ_per_K2_per_mol_of_atoms": 0.85, "density_g_per_cm3": 3.73, "volume_Å3_per_atom": 16.2, "magnetic_order": "antiferromagnetic", "kind_of_order_is_decided_in_this_method": true, "net_moment_μB_per_formula_unit": 0.0, "dimensions_of_bonding": 3, "is_polar": false, "nearest_neighbours_Å": {"V–V": 2.61, "Al–Al": 2.62, "Sc–Al": 2.81}, "neighbours": {"Sc": "12 Al (4 at 2.81 and 8 at 3.20 Å)", "V": "2 V at 2.61 Å and 8 Al at 2.71 Å", "Al": "4 Al (2 at 2.62 and 2 at 2.78 Å), 4 V at 2.71 Å and 3 Sc (1 at 2.81 and 2 at 3.20 Å)"}, "shortest_distances_of_other_pairs_Å": {"Sc–V": 3.55}, "lowest_mixture_of_other_formulas": [{"formula": "VAl", "space_group": "P2_1/m", "share_of_atoms": 0.571, "formation_energy_eV_per_atom": -0.351, "structure_is_from": "OQMD"}, {"formula": "ScAl2", "space_group": "Fd-3m", "share_of_atoms": 0.429, "formation_energy_eV_per_atom": -0.53, "structure_is_from": "the Materials Project"}], "energy_above_that_mixture_meV_per_atom": -16}, "structure": {"cell": {"a": 6.597, "c": 5.211}, "sites": [["Sc", "2a", 0, 0, 0], ["V", "4d", 0, 0.5, 0.25], ["Al", "8h", 0.3015, 0.3015, 0]], "relaxed_in": "r²SCAN", "before_relaxation": {"source": "a calculated one, made by putting other elements into a structure from the Materials Project or the Crystallography Open Database and relaxing it with the learned potential PET-OMat", "space_group": "I4/mmm", "cell": {"a": 6.628, "c": 5.136}, "sites": [["Sc", "2a", 0, 0, 0], ["V", "4d", 0, 0.5, 0.25], ["Al", "8h", 0.3006, 0.3006, 0]]}}, "notes_on_the_results": {"notes": ["The hull is built from a list of measured and predicted phases of these elements, in the same method. Most of those were relaxed by a learned potential and then loosely by DFT, which in a few left the potential's cell as it was. Where a further search of such a phase's structure and magnetic order ended lower and lowers the hull, that result counts.", "The relaxed crystal is itself among the listed phases, one built by analogy with a form of ScV₂Ga₄.", "Only some starts reach its moments, and DFT often gives such a metal moments that the real one lacks, so this one's may not be real."]}, "run_times": {"relaxation_and_ground_state": ["r²SCAN single point, 18 runs: from 6 s (7 atoms, 360 k-points, light settings) to 19 s (14 atoms, 160 k-points, spin-polarised, light settings) on 4 vCPUs (AMD EPYC), summing to 3.5 min.", "r²SCAN single point, 7 runs (14 atoms, spin-polarised): from 9 s (160 k-points, light settings) to 13 s (384 k-points) on 16 vCPUs (AMD EPYC), summing to 78 s.", "r²SCAN relaxation, 2 runs (7 atoms, 5 steps): 7 s (7×7×7 k-mesh) and 13 s (320 k-points) on 4 vCPUs (AMD EPYC).", "r²SCAN relaxation (14 atoms, 160 k-points, spin-polarised, 6 steps): 20 s on 16 vCPUs (AMD EPYC).", "r²SCAN single point with band energies (14 atoms, 384 k-points, bands at 118 k-points, spin-polarised): 22 s on 16 vCPUs (AMD EPYC).", "Together these used 47 vCPU-minutes."]}}